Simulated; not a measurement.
{"formula": "SrPt2", "space_group": "Fd-3m", "property": "relaxed structure and formation energy", "method": {"name": "r²SCAN", "program": "our DFT code", "known_error": "On alloys and other crystals with few anions or none in our tests, it missed measured formation enthalpies by 0.05 eV per atom and volumes by 1.5% on average."}, "notes": ["A learned potential took the relaxation's first steps, and DFT finished it. No distortion of lower symmetry was looked for, except any that an order of spins or orbitals brings, so the crystal may be unstable against one.", "The values with spin–orbit coupling rest on a further run, with no atom moved. All the others leave it out. In our tests on six compounds, our DFT code and VASP differed by 0.01 eV per atom on average in the coupling's effect on the formation energy.", "The hull is built from a list of measured and predicted phases of these elements, in the same method. Most of those were relaxed by a learned potential and then loosely by DFT, which in a few left the potential's cell as it was.", "In our tests the cohesive energies of 22 transition metals missed by 0.4 eV per atom on average, and a compound carries its elements' errors in proportion.", "The states at the Fermi level are averaged over about 0.1 eV.", "The formation energy is relative to fcc Sr (ferromagnetic in r²SCAN, unlike the real metal; the moments lower it by about 8 meV per atom) and fcc Pt."], "structure": {"origin_choice": 2, "cell": {"a": 7.821}, "sites": [["Sr", "8a", 0.125, 0.125, 0.125], ["Pt", "16d", 0.5, 0.5, 0.5]], "relaxed_in": "r²SCAN", "before_relaxation": {"source": "a calculated one from the Materials Project", "space_group": "Fd-3m", "origin_choice": 2, "cell": {"a": 7.831}, "sites": [["Sr", "8a", 0.125, 0.125, 0.125], ["Pt", "16d", 0.5, 0.5, 0.5]]}}, "values": {"formation_energy_eV_per_atom": -0.946, "energy_above_hull_meV_per_atom": 0, "cohesive_energy_eV_per_atom": 5.33, "band_gap_eV": 0.0, "states_at_fermi_level_per_eV_per_atom": 0.67, "unenhanced_sommerfeld_coefficient_mJ_per_K2_per_mol_of_atoms": 1.59, "density_g_per_cm3": 13.27, "volume_Å3_per_atom": 19.93, "magnetic_order": "none", "formation_energy_with_spin_orbit_eV_per_atom": -0.911, "band_gap_with_spin_orbit_eV": 0.0, "states_at_fermi_level_with_spin_orbit_per_eV_per_atom": 0.69, "dimensions_of_bonding": 3, "is_polar": false, "nearest_neighbours_Å": {"Pt–Pt": 2.77, "Sr–Pt": 3.24}, "neighbours": {"Sr": "12 Pt at 3.24 Å and 4 Sr at 3.39 Å", "Pt": "6 Pt at 2.77 Å and 6 Sr at 3.24 Å [icosahedron]"}, "lowest_mixture_of_other_formulas": [{"formula": "Sr2Pt3", "space_group": "Cmce", "share_of_atoms": 0.556, "formation_energy_eV_per_atom": -0.945, "structure_is_from": "OQMD"}, {"formula": "SrPt3", "space_group": "R-3m", "share_of_atoms": 0.444, "formation_energy_eV_per_atom": -0.782, "structure_is_from": "OQMD"}], "energy_above_that_mixture_meV_per_atom": -74}, "measured": ["Measured: band gap 0 eV (C15, a metal, no gap).", "Measured: density 13.65 g/cm³ (Cu2Mg type (C15))."], "notes_on_the_results": {"notes": ["Learned potentials relaxed some other structures of this formula and put them higher, and DFT didn't calculate them. The nearest is in space group P6_3/mmc, and is estimated to lie about 80 meV per atom higher.", "The relaxed crystal is itself among the listed phases, one from the Materials Project, and the Materials Project or the COD lists a sample in its space group.", "No lower state came from starting with parallel or opposed spins."]}, "run_times": {"relaxation_and_ground_state": ["Our DFT code, r²SCAN single point, 11 runs: from 2 s (6 atoms, 7×7×7 k-mesh, light settings) to 32 s (12 atoms, 216 k-points, spin-polarised, light settings) on 4 vCPUs (AMD EPYC), summing to 2.1 min.", "Our DFT code, r²SCAN single point (12 atoms, 256 k-points, spin-polarised, light settings): 17 s on 16 vCPUs (AMD EPYC).", "Our DFT code, r²SCAN relaxation (6 atoms, 7×7×7 k-mesh, 4 steps): 7 s on 4 vCPUs (AMD EPYC).", "Our DFT code, r²SCAN single point with band energies (6 atoms, 7×7×7 k-mesh, bands at 72 k-points): 5 s on 4 vCPUs (AMD EPYC).", "Our DFT code, r²SCAN single point with density of states (6 atoms, 6×6×6 k-mesh, 12×12×12 k-mesh for the density of states): 4 s on 4 vCPUs (AMD EPYC).", "Our DFT code, r²SCAN+SOC single point with density of states (6 atoms, 6×6×6 k-mesh, 12×12×12 k-mesh for the density of states): 38 s on 16 vCPUs (AMD EPYC).", "Together these used 24 vCPU-minutes."]}}